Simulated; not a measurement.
{"formula": "ZnS", "space_group": "F-43m", "property": "the elastic constants, and the bulk, shear and Young's moduli", "method": {"name": "small strains, starting from the crystal as relaxed in r²SCAN+D4", "program": "our DFT code", "run_in": "r²SCAN+D4", "as_run": ["Our DFT code strained the relaxed crystal, in r²SCAN+D4."], "in_general": "The cell is strained slightly along each independent direction, its atoms are relaxed, and the elastic constants are read from the stresses, in the ground state's own method and magnetic order. The moduli are Hill's means for a dense polycrystal at 0 K. They say how a perfect crystal gives at first, and nothing of when it yields or breaks. Our DFT code, VASP or ABINIT gives the forces and stresses, and our own scripts fit the constants to them. Outside our DFT code they also relax the atoms, and they correct VASP's stress for its cutoff."}, "notes": ["Our DFT code strained the relaxed crystal, in r²SCAN+D4."], "values": {"bulk_modulus_in_GPa": 81, "shear_modulus_in_GPa": 36, "Young's_modulus_in_GPa": 94}, "structure": {"cell": {"a": 5.369}, "sites": [["Zn", "4a", 0, 0, 0], ["S", "4c", 0.25, 0.25, 0.25]], "relaxed_in": "r²SCAN+D4", "starting_structure": "a measured one from the Crystallography Open Database"}, "notes_on_the_results": {"notes": ["Elastic constants in GPa (atoms relaxed under strains of about 1%): C₁₁ = 109, C₁₂ = 66.5, C₄₄ = 50.5.", "A polycrystal, by Hill's mean: bulk modulus 80.8 GPa, shear modulus 35.8 GPa, Young's modulus 93.6 GPa, Poisson's ratio 0.31.", "A scan of these strained cells with the program dftd4 found no sharp step in D4."]}, "run_times": {"this_calculation": ["Our DFT code, r²SCAN+D4 relaxation in a fixed cell for the elastic constants, 3 runs (2 atoms, 8×8×8 k-mesh): from 3 s (1 step) to 24 s (3 steps) on 4 vCPUs, summing to 35 s.", "dftd4, D4 dispersion coefficients under strain (2 atoms): 2 s on 4 vCPUs (AMD EPYC).", "Together these used 2.5 vCPU-minutes."]}}